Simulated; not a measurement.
{"formula": "BaCuInP2", "space_group": "C2/m", "property": "band gap", "method": {"name": "HSE06, without phonons or spin–orbit coupling, but for the values that name the coupling", "program": "dft", "known_error": "In our tests on 80 compounds of Cu or Ag, HSE06 missed the measured gap by 0.35 eV on average, and was usually too narrow."}, "notes": ["Coordinates of k are in the reciprocal axes of the conventional cell."], "values": {"band_gap_eV": 0.83, "gap_type": "indirect", "valence_top_at": "zone-boundary point k = (0, 0, 0.5)", "conduction_bottom_at": "Γ", "least_direct_gap_eV": 0.96, "least_direct_gap_at": "Γ", "band_gap_with_spin_orbit_eV": 0.83}, "structure": {"cell": {"a": 12.909, "b": 4.181, "c": 9.153, "beta": 98.58}, "sites": [["Ba", "4i", 0.164, 0, 0.1852], ["Cu", "4i", 0.1696, 0, 0.5686], ["In", "4i", 0.4481, 0, 0.315], ["P", "4i", 0.1292, 0, 0.8271], ["P", "4i", 0.3601, 0, 0.5631]], "relaxed_in": "r²SCAN", "starting_structure": "a calculated one from the Alexandria database"}, "ground_state": {"method": "r²SCAN", "program": "dft", "energy_above_hull_meV_per_atom": 63, "band_gap_eV": 0.45, "magnetic_order": "none"}, "notes_on_the_results": {"notes": ["Spin–orbit coupling doesn't change the gap in r²SCAN on this structure, and so is taken not to change HSE06's."]}, "run_times": {"this_property": ["HSE06 single point with band energies (10 atoms, 60 k-points, bands at 6 k-points): 21 s on 16 vCPUs (AMD EPYC).", "r²SCAN+SOC single point with band energies (10 atoms, 60 k-points, with a search for the band edges over many further k-points): 16 s on 16 vCPUs (AMD EPYC).", "Together these used 9.9 vCPU-minutes.", "Of these, the runs added for a study of the band edges with spin–orbit coupling (methods run: r²SCAN+SOC) used 4.3 vCPU-minutes.", "A calculation may also rest on runs that weren't added for it."]}}